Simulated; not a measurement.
{"formula": "MnW(PO4)2", "space_group": "P2_1/m", "property": "dielectric response", "method": {"name": "r²SCAN+U (U = 1.7 eV on Mn and 3 eV on W) finite displacements for the vibrations and the Born charges, by forces and Berry phases, and HSE06 perturbation theory for the electronic permittivity, at 0 K, in its magnetic order", "program": "dft", "known_error": "In our tests of this method on magnetic insulators in which HSE06 gave a value, most of them with a U, the electronic permittivity was typically 5% from the measured one (12 crystals, whose mean errors reached 10%), and the static one typically 7% (15, many measured at room temperature, whose mean errors reached 21%), but no tested crystal had a moment on a 4d or 5d metal."}, "notes": ["Perturbation theory here doesn't take r²SCAN with spin, so the electronic permittivity is HSE06's, on the same structure.", "The indices and the reflectance, at normal incidence, hold well below the gap and above the vibrations, and the polarisability is by Clausius and Mossotti's relation. A single permittivity is a mean over directions, and the single index and the reflectance follow from the mean electronic permittivity. The principal indices are listed lowest first, and the birefringence is their spread.", "Tensors have x along a and y in the plane of a and b, and a Born tensor is that of the atom at its site's listed position, with a row for each direction of the field. An element's sites are numbered in the structure's order.", "The listed frequencies are harmonic, at Γ and transverse, with each degenerate set given once. Stability away from Γ wasn't calculated.", "The values leave out spin–orbit coupling.", "The remaining notes are on the crystal's structure and ground state.", "The gap in r²SCAN+U may be too narrow, but a U on Mo or W can also open a gap in a crystal that is really a metal.", "The magnetic orders were compared without spin–orbit coupling, which is strong on W, and can change which is lowest.", "r²SCAN+U can choose the wrong magnetic order, or give one to a crystal that really has none."], "caution": "The crystal's structure or ground state is in some doubt; see the notes after the results.", "values": {"static_permittivity": 7.3, "electronic_permittivity": 3.21, "ionic_permittivity": 4.08, "refractive_index": 1.79, "principal_refractive_indices": [1.761, 1.799, 1.818], "birefringence": 0.057, "reflectance_below_the_gap": 0.081, "electronic_polarisability_Å3_per_formula_unit": 14.9, "static_permittivity_tensor": [[6.45, 0, -0.51], [0, 9.03, 0], [-0.51, 0, 6.41]], "electronic_permittivity_tensor": [[3.1, 0, -0.01], [0, 3.31, 0], [-0.01, 0, 3.24]], "born_charges_e": [{"site": "Mn", "mean": 2.55, "tensor": [[2.44, 0, 0.05], [0, 2.67, 0], [0.37, 0, 2.55]]}, {"site": "W", "mean": 4.42, "tensor": [[4.03, 0, -0.23], [0, 4.95, 0], [-0.28, 0, 4.29]]}, {"site": "P1", "mean": 3.81, "tensor": [[2.82, 0, -0.18], [0, 4.55, 0], [-0.11, 0, 4.07]]}, {"site": "P2", "mean": 3.66, "tensor": [[4.17, 0, 0.49], [0, 2.41, 0], [-0.2, 0, 4.39]]}, {"site": "O1", "mean": -1.87, "tensor": [[-2.9, 0, 1.13], [0, -0.83, 0], [1.12, 0, -1.89]]}, {"site": "O2", "mean": -1.55, "tensor": [[-1.87, 0, -0.46], [0, -1.24, 0], [-0.36, 0, -1.55]]}, {"site": "O3", "mean": -1.73, "tensor": [[-1.21, 0, 0.31], [0, -1.05, 0], [0.35, 0, -2.93]]}, {"site": "O4", "mean": -1.73, "tensor": [[-1.19, 0, -0.17], [0, -1.0, 0], [-0.17, 0, -3.0]]}, {"site": "O5", "mean": -1.77, "tensor": [[-1.81, -0.09, -0.71], [-0.36, -1.9, 0.06], [-0.59, 0.07, -1.61]]}, {"site": "O6", "mean": -2.01, "tensor": [[-1.33, 0.21, 0.24], [0.16, -3.33, 0.91], [0.23, 0.75, -1.36]]}], "infrared_active_frequencies_cm-1": [113, 131, 155, 158, 167, 197, 204, 230, 234, 270, 274, 310, 332, 347, 360, 371, 445, 506, 513, 515, 553, 560, 569, 655, 666, 834, 890, 929, 943, 1075, 1106, 1167, 1261], "permittivity_that_each_adds": [0.02, 0.22, 0.12, 0.63, 0.18, 0.2, 0.05, 0.02, 0.25, 0.01, 0.21, 0.11, 0.43, 0.01, 0.11, 0.07, 0.2, 0.06, 0.0, 0.09, 0.13, 0.01, 0.0, 0.14, 0.08, 0.26, 0.08, 0.04, 0.01, 0.18, 0.06, 0.08, 0.03], "other_optical_frequencies_cm-1": [57, 72, 105, 115, 136, 149, 149, 177, 197, 197, 223, 224, 261, 301, 304, 315, 328, 352, 362, 447, 490, 513, 549, 557, 574, 576, 656, 692, 843, 897, 938, 942, 1048, 1093, 1157, 1189], "highest_polar_longitudinal_frequency_cm-1": 1294}, "structure": {"cell": {"a": 4.919, "b": 5.934, "c": 10.066, "beta": 92.6}, "sites": [["Mn", "2e", 0.0707, 0.25, 0.2234], ["W", "2e", 0.4265, 0.25, 0.7168], ["P", "2e", 0.6079, 0.25, 0.4169], ["P", "2e", 0.8658, 0.25, 0.9046], ["O", "2e", 0.1616, 0.25, 0.8685], ["O", "2e", 0.3043, 0.25, 0.3978], ["O", "2e", 0.6996, 0.25, 0.5631], ["O", "2e", 0.8369, 0.25, 0.0514], ["O", "4f", 0.2953, 0.5531, 0.1695], ["O", "4f", 0.2607, 0.5449, 0.6578]], "relaxed_in": "r²SCAN+U (U = 1.7 eV on Mn and 3 eV on W)", "starting_structure": "a calculated one from the Materials Project"}, "ground_state": {"method": "r²SCAN+U", "program": "dft", "energy_above_hull_meV_per_atom": 56, "magnetic_order": "antiferromagnetic"}, "notes_on_the_results": {"notes": ["Of the 4.08 that the ions add to the mean permittivity, 0.63 comes from the vibration at 158 cm⁻¹ (kinetic energy 52% O and 41% Mn) and 0.43 from that at 332 cm⁻¹ (69% O, 14% W and 11% Mn). The lowest vibration that adds 0.1 or more is at 131 cm⁻¹ (47% Mn, 30% O and 19% W), and adds 0.22. The polar vibrations' mean frequency, weighted by what each adds and taken over inverse squares, is 235 cm⁻¹.", "The lowest optical vibration's kinetic energy is 45% W, 30% O, 14% Mn and 11% P, and the highest one's 58% O and 42% P.", "The structure's symmetry forbids piezoelectricity.", "For comparison, the crystal was relaxed again and calculated wholly in PBEsol, with a U of 3.9 eV on Mn and 6.2 eV on W. Its volume there is 0.9% larger. Its gap on the k-mesh is then 2.56 eV. That gives a mean electronic permittivity of 3.34 and a static one of 7.42, with the lowest vibration at 55 cm⁻¹. That relaxation, and any run in PBEsol with phonons or Berry phases, count in this record's times, but not in its values.", "The remaining notes are on the crystal's structure and ground state.", "The lowest calculated mixture of competing phases rests on the fitted energy of W, with which that metal's compounds are usually off by 0.1 eV for each of its atoms, and seldom by over 0.3. Alloys and other metal-rich compounds of W are left out in r²SCAN+U, and one of them might lower the mixture."]}, "run_times": {"this_property": ["r²SCAN+U finite-difference Γ-point phonons with their ground state (24 atoms, 48 k-points, spin-polarised): 15 min on 16 vCPUs (AMD EPYC).", "r²SCAN+U single point with Berry-phase polarisation, 45 runs (24 atoms, 90 k-points, spin-polarised): 21 to 59 s each on 16 vCPUs, summing to 24 min.", "HSE06 single point (24 atoms, 18 k-points, spin-polarised): 3.8 min on 16 vCPUs (AMD EPYC).", "HSE06 DFPT permittivity and Born charges with their ground state (24 atoms, 18 k-points, further k-points of its own for the field's response, spin-polarised): 4.2 min on 32 vCPUs (AMD EPYC).", "PBEsol+U single point, 4 runs (24 atoms, spin-polarised): from 12 s (16 k-points, light settings) to 27 s (36 k-points) on 4 vCPUs, summing to 86 s.", "PBEsol+U single point (24 atoms, 140 k-points, spin-polarised): 20 s on 16 vCPUs (AMD EPYC).", "PBEsol+U search for the lowest filling of the orbitals, 2 runs (24 atoms, 12 k-points, spin-polarised, light settings): 23 s to 1.9 min each on 4 vCPUs (Intel Xeon).", "PBEsol+U relaxation (24 atoms, 36 k-points, spin-polarised, 7 steps): 22 s on 16 vCPUs (AMD EPYC).", "PBEsol+U single point with band energies, 2 runs (24 atoms, 140 k-points, spin-polarised): 29 s (bands at 40 k-points) and 41 s (bands at 94 k-points) on 16 vCPUs (AMD EPYC).", "PBEsol+U DFPT Γ-point phonons, permittivity and Born charges with their ground state (24 atoms, 48 k-points, further k-points of its own for the field's response, spin-polarised): 3.1 min on 16 vCPUs (AMD EPYC).", "Together these used 15 vCPU-hours."]}}